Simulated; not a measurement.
{"formula": "V4NiRu5", "space_group": "P4/mmm", "property": "magnetic ordering temperature, exchange couplings and magnons", "method": {"name": "r²SCAN linear response, with a classical Monte Carlo", "program": "The DFT code and UppASD 6.0.2"}, "notes": ["The spins are turned slightly, with all the electrons free to relax, and the energy is mapped on E = −Σ J e·e over pairs of unit vectors, so a positive J favours parallel spins.", "The Curie–Weiss temperature is much rougher than an ordering temperature, and can have the wrong sign where couplings compete.", "A coupling's neighbours are the number of such pairs that an atom of its first site has, on average.", "An element's sites are numbered as they come in the structure.", "The remaining notes are on the crystal's structure and ground state.", "r²SCAN can give a metal moments that are too large, or that the real one lacks, and can choose the wrong order."], "caution": "Some of these results are doubtful; see the notes after them.", "structure": {"cell": {"a": 3.013, "c": 14.481}, "sites": [["V", "2g", 0, 0, 0.1849], ["V", "2g", 0, 0, 0.3955], ["Ni", "1a", 0, 0, 0], ["Ru", "1d", 0.5, 0.5, 0.5], ["Ru", "2h", 0.5, 0.5, 0.0972], ["Ru", "2h", 0.5, 0.5, 0.2958]], "relaxed_in": "r²SCAN", "starting_structure": "a calculated one from the Alexandria database"}, "values": {"curie_temperature_K": 156, "mean_field_temperature_K": 194, "curie_weiss_temperature_K": 180, "model_keeps_the_order": true, "magnon_bandwidth_meV": 481, "mean_spins_with_what_they_induce_μB": {"V1": 0.32, "V2": 0.43}, "chief_couplings": [{"pair": "V1–V1", "distance_Å": 3.01, "neighbours": 4, "J_meV": 1.3}, {"pair": "V1–V1", "distance_Å": 6.84, "neighbours": 4, "J_meV": 0.5}, {"pair": "V2–V2", "distance_Å": 3.02, "neighbours": 5, "J_meV": 8.8}, {"pair": "V2–V2", "distance_Å": 4.27, "neighbours": 4, "J_meV": -0.9}, {"pair": "V2–V2", "distance_Å": 4.27, "neighbours": 4, "J_meV": -0.5}, {"pair": "V2–V2", "distance_Å": 6.74, "neighbours": 12, "J_meV": -0.4}, {"pair": "V2–V2", "distance_Å": 10.0, "neighbours": 8, "J_meV": 0.6}, {"pair": "V1–V2", "distance_Å": 3.05, "neighbours": 1, "J_meV": 2.0}, {"pair": "V1–V2", "distance_Å": 5.24, "neighbours": 4, "J_meV": 1.2}]}, "ground_state": {"method": "r²SCAN", "program": "dft", "energy_above_hull_meV_per_atom": 45, "magnetic_order": "ferrimagnetic"}, "notes_on_the_results": {"notes": ["In this calculation it is a metal. The moments on Ni (0.48 μB), Ru2 (0.25 μB) and Ru3 (0.12 μB) count as induced, and not as spins. Induced moments are by Hirshfeld's partitioning. The spins of V1 are given the atoms' own moments, by Hirshfeld's partitioning, since the DFT code's figure for the moment that turns with each is much smaller, or of the other sign. The magnons depend on that choice, and are rough.", "All of one atom's couplings add up to: V1 +26.5, V2 +58.7 meV. The model fades them out between 12 and 24 Å, and each sum is of the faded ones, though the chief couplings are given whole. Couplings that aren't listed change these sums markedly.", "In the model this order is stable against every small turn, so no spiral, canting or other order lies lower.", "Moments this small change their size as they turn, which the model leaves out, so the temperatures may be wrong by a factor of two or more.", "The magnons are from linear spin-wave theory without anisotropy, and the stiffness D of ħω = Dq² is 3030 meV Å², the geometric mean of three principal values that run from 2600 to 3200. That is an exchange stiffness A of 5.8 pJ/m. The stiffness is for the crystal's own net moment, which is 0.42 times the sum of the model's spins. With the two so far apart, neither stiffness is given as a value. The higher magnons would be broadened by the electrons' spin flips. The model holds these small moments at a fixed size, so its magnons may be far off.", "The response is on a k-mesh of 648 points, with a smearing of 0.1 eV.", "A metal's distant couplings converge slowly. In our test on 142 metals of up to 16 atoms, by the force theorem, a k-mesh 1.5 times as fine, with the couplings faded out by 36 Å, changed the mean-field temperature by a median 1%. It changed those stiffnesses and magnon speeds that we would give as values by a median 3%, and one in ten by over 14%, and it reversed the order's stability against small turns in 9 of the metals."]}, "run_times": {"this_property": ["r²SCAN single point (10 atoms, 128 k-points, spin-polarised, light settings): 11 s on 4 vCPUs (Intel Xeon).", "r²SCAN single point with exchange couplings (10 atoms, 648 k-points, spin-polarised): 15 min on 8 vCPUs (Intel Xeon).", "UppASD, classical Heisenberg Monte Carlo temperature scan with the model's ground state and spin waves (4 spins and 3,521 couplings per cell, supercells of some thousands of spins): 9.1 min on 4 vCPUs (AMD EPYC).", "Together these used 2.6 vCPU-hours."]}}